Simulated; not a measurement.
{"formula": "Sr2Ca4Bi3F2", "space_group": "I4/mmm", "property": "electric field gradients and quadrupole couplings", "method": {"name": "r²SCAN+rVV10", "program": "dft", "known_error": "In our tests on 74 crystals, 83 quadrupole couplings of various elements lay typically 10% from the measured ones, and within 25% four times in five, though small ones can be far off."}, "notes": ["The gradients are for atoms at rest. Vzz is the tensor's principal value of largest size. A coupling is the size of eQVzz/h, for the isotope's tabulated quadrupole moment Q (Stone, IAEA, INDC(NDS)-0833, 2021, and for Bi arXiv:2503.19488). A site's number counts its element's sites in the structure's order. The gradients are calculated with harder PAW data than usual, which can change the gradients at elements other than Bi by about a tenth.", "Spin–orbit coupling is left out, which can move the gradients at and beside Bi. In our tests it moved some heavy elements' by next to nothing, and Bi's in Bi₂Se₃ by over half."], "caution": "Some of these results are doubtful; see the notes after them.", "structure": {"cell": {"a": 4.863, "c": 25.893}, "sites": [["Sr", "4e", 0, 0, 0.3022], ["Ca", "8g", 0, 0.5, 0.0799], ["Bi", "2a", 0, 0, 0], ["Bi", "4e", 0, 0, 0.1697], ["F", "4e", 0, 0, 0.4056]], "relaxed_in": "r²SCAN+rVV10", "starting_structure": "a calculated one from the Alexandria database"}, "values": {"sites": {"Sr": {"Vzz_1e21_V_per_m2": -0.27, "asymmetry": 0.0, "isotope": "87Sr", "quadrupole_coupling_size_MHz": 1.96, "highest_NQR_line_MHz": 0.327}, "Ca": {"Vzz_1e21_V_per_m2": 1.96, "asymmetry": 0.0, "isotope": "43Ca", "quadrupole_coupling_size_MHz": 1.93, "highest_NQR_line_MHz": 0.414}, "Bi1": {"Vzz_1e21_V_per_m2": -6.47, "asymmetry": 0.0, "Vzz_axis": "along c", "isotope": "209Bi", "quadrupole_coupling_size_MHz": 66.0, "highest_NQR_line_MHz": 11.0}, "Bi2": {"Vzz_1e21_V_per_m2": 0.23, "asymmetry": 0.0, "Vzz_axis": "along c (towards a neighbouring Sr)", "isotope": "209Bi", "quadrupole_coupling_size_MHz": 2.37, "highest_NQR_line_MHz": 0.395}, "F": {"Vzz_1e21_V_per_m2": -2.59, "asymmetry": 0.0}}}, "ground_state": {"method": "r²SCAN+rVV10", "program": "dft", "energy_above_hull_meV_per_atom": 78, "magnetic_order": "none"}, "notes_on_the_results": {"notes": ["At Bi2, a coarser mesh of k-points changes the gradient by 20%.", "By Löwdin's projections, Bi1's p orbital along the axis of Vzz holds 1.38 electrons, and the two across it 1.42 each on average; Bi2's p orbital along the axis of Vzz holds 1.37 electrons, and the two across it 1.37 each on average. These counts move charge from anions to cations, so they compare only between sites with like neighbours, and to about 0.03 electron. In our tests an imbalance of under 0.2 electron followed the gradient poorly.", "At Sr, Ca and F, a coarser mesh of k-points may change the gradient by up to a quarter, or by 0.04 × 10²¹ V/m² where it is small."]}, "run_times": {"this_property": ["r²SCAN+rVV10 single point with electric field gradients (11 atoms, 675 k-points, 800 eV cutoff): 26 s on 16 vCPUs (AMD EPYC).", "r²SCAN+rVV10 single point with electric field gradients (11 atoms, 288 k-points, 800 eV cutoff): 2.3 min on 4 vCPUs (Intel Xeon).", "r²SCAN+rVV10 single point (11 atoms, 288 k-points): 23 s on 4 vCPUs (AMD EPYC).", "Together these used 18 vCPU-minutes."]}}